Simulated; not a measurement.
{"formula": "Nb2Ni3Si", "space_group": "R-3m", "property": "magnetic moments under pressure", "method": {"name": "r²SCAN, from cells of slightly less and more volume with the shape and atoms relaxed, at 0 K", "program": "dft", "known_error": "In our tests of r²SCAN on three strongly magnetic metals, the net moment's fall with pressure was within 12% of the measured one in two of them, but three times too small in YFe₂, and in 29 crystals whose d ln m/d ln V was 1 or more, another meta-GGA found no magnetic order in half, and typically differed by a factor of two in the rest."}, "notes": ["The remaining notes are on the crystal's structure and ground state.", "r²SCAN can give a metal moments that are too large, or that the real one lacks, and can choose the wrong order."], "values": {"log_moment_slope_with_log_volume": 1.2, "hydrostatic_bulk_modulus_GPa": 223}, "structure": {"cell": {"a": 4.833, "c": 11.49}, "sites": [["Nb", "6c", 0, 0, 0.3759], ["Ni", "9d", 0.5, 0, 0.5], ["Si", "3a", 0, 0, 0]], "relaxed_in": "r²SCAN", "starting_structure": "a calculated one from the Alexandria database"}, "ground_state": {"method": "r²SCAN", "program": "dft", "energy_above_hull_meV_per_atom": 4, "magnetic_order": "ferromagnetic"}, "notes_on_the_results": {"notes": ["With 2% less and more volume (steps of 0.02 in ln V), and the shape and atoms relaxed, in the same magnetic order, the pressure changes by +4.65 and −4.26 GPa, which is a bulk modulus of 223 GPa. Each 1% of volume changes a by 0.35% and c by 0.30%.", "The integral of the spin density's size, which is 0.54 μB per atom, changes by −2.43% when squeezed and by +2.39% when stretched, so d ln m/d ln V is 1.20. The net moment changes by −0.058 and +0.057 μB per formula unit."]}, "run_times": {"this_property": ["r²SCAN relaxation in a fixed cell, 5 runs (6 atoms, 11×11×11 k-mesh, spin-polarised): from 16 s (3 steps) to 21 s (2 steps) on 16 vCPUs (Intel Xeon), summing to 93 s."]}}